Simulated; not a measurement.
{"formula": "Cs2SnCl6", "space_group": "Fm-3m", "property": "lattice thermal conductivity", "of": {"temperature_K": 600}, "method": {"name": "the phonons' Boltzmann equation with three-phonon, four-phonon and isotope scattering, and wave-like tunnelling between branches, on forces from r²SCAN+rVV10", "program": "The DFT code, phono3py 4.13 and FourPhonon 1.3, with our own scripts for the force constants", "known_error": "In our tests near 300 K, some in PBEsol, crystals that were too anharmonic for this method or had imaginary modes came out at 0.3 to 4 times the measured value."}, "notes": ["Wavevectors q are in the reciprocal axes of the conventional cell.", "The values leave out spin–orbit coupling.", "The remaining notes are on the crystal's structure and ground state.", "The gap of a halide in r²SCAN+rVV10 is typically 25 to 35% too narrow, by our tests."], "caution": "Some of these results are doubtful; see the notes after them.", "values": {"conductivity_W_per_m_K": null}, "structure": {"cell": {"a": 10.284}, "sites": [["Cs", "8c", 0.25, 0.25, 0.25], ["Sn", "4a", 0, 0, 0], ["Cl", "24e", 0.2384, 0, 0]], "relaxed_in": "r²SCAN+rVV10", "starting_structure": "a measured one from the Crystallography Open Database"}, "ground_state": {"method": "r²SCAN+rVV10", "program": "dft", "energy_above_hull_meV_per_atom": 0, "magnetic_order": "none"}, "notes_on_the_results": {"notes": ["The conductivity isn't settled, since in displacements as large as thermal motion's at 600 K the cubic forces are 32.0% of the harmonic ones, and we trust force constants of the lattice at rest only up to 30%. The fitted force constants give no imaginary phonon.", "Its phonons' widths are on average 12.5% of their frequencies, where we trust this perturbation theory only up to 8%. Without four-phonon scattering, whose calculated rates are unsure once they are so high, the mean width would be 7.5%. The solution itself came to 0.41 W/(m K), as a mean over directions. That and the figures below may be far off, and count as no values. In our tests, crystals that were too anharmonic mostly came out at 0.4 to 0.9 times their measured conductivities, but CuI at 4 times. The force constants were fitted to the forces in 56 randomly displaced supercells, with Born charges found by perturbation theory with r²SCAN.", "The heat capacity is 1.35 MJ/(m³ K). In displacements as large as classical thermal motion's, the cubic forces are 32% of the harmonic ones. The strongest bonds set that figure, which says little of a loosely held atom. Over all the modes, most of which carry little heat, the phonons' widths are on average 12.5% of their frequencies, and would be 7.5% without four-phonon scattering. Four-phonon collisions make 24% of the scattering of those that carry the heat.", "Half of the heat is carried by phonons below 29 cm⁻¹, and nine tenths below 61, in a spectrum that reaches 323 and whose widest gap runs from 181 to 233. Half is carried by free paths of over 5.1 nm, in modes that hold 1.5% of the heat capacity. Half is carried by phonons that are faster than 1.5 km/s, and half by those that live longer than 2.9 ps. These medians follow whichever modes still carry the heat, so more scattering can raise them.", "By frequency, in steps of 20 cm⁻¹ from zero, the shares of the heat are 27, 48, 14, 5, 1, 0, 0, 0 and 1%, with 4% above 180. By branch, counted from the lowest at each wavevector, the first 6 carry 28, 27, 30, 1, 1 and 4%, and the other 21 together 8%.", "These are the 8 modes with the largest shares of the heat on this mesh of 1,331 wavevectors, each with its number of equivalent wavevectors, its frequency, speed and lifetime, and their joint share: branch 3 at q = (1/11, 1/11, 1/11), ×8, 15 cm⁻¹, 2.8 km/s, 9.3 ps, 4.4%; branch 3 at q = (3/11, 1/11, 1/11), ×24, 26 cm⁻¹, 2.5 km/s, 4.5 ps, 3.8%; branch 3 at q = (2/11, 0, 0), ×6, 15 cm⁻¹, 2.5 km/s, 14 ps, 3.6%; branch 3 at q = (2/11, 2/11, 0), ×12, 23 cm⁻¹, 2.6 km/s, 5.2 ps, 2.4%; branch 1 at q = (1/11, 1/11, 1/11), ×8, 7 cm⁻¹, 1.4 km/s, 20 ps, 2.4%; branch 2 at q = (1/11, 1/11, 1/11), ×8, 7 cm⁻¹, 1.4 km/s, 20 ps, 2.4%; branch 1 at q = (2/11, 2/11, 0), ×12, 11 cm⁻¹, 1.3 km/s, 21 ps, 2.4%; branch 1 at q = (3/11, 1/11, 1/11), ×24, 15 cm⁻¹, 1.6 km/s, 6.2 ps, 2.1%. The modes nearest Γ also stand for the longer waves that the mesh misses, so their shares, and those of the lowest frequencies, depend on the mesh. The four-phonon rates are sampled at random, so the lifetime and share of a mode that is scattered mostly that way can be far off.", "It would be 28% higher without four-phonon scattering, the same with one isotope of each element, and 2% lower by relaxation times, which treat every collision as resisting the flow. Tunnelling between modes gives 32% of it, or 0.13 W/(m K), which is left out of the shares of the heat above. Our own correction for the longest sound waves, which phono3py's mesh samples poorly, gives 6% of the conductivity. In grains of 100 nm, whose walls scatter every phonon, it is 0.38 W/(m K), or 93% as much. Of the heat in those grains, tunnelling aside, half is carried below 31 cm⁻¹ and nine tenths below 63, and the lowest three branches carry 84%. Tunnelling isn't calculated again for the mean values without four-phonon scattering, with one isotope of each element and in grains, but is held at 0.13 W/(m K).", "By the fitted force constants, the lowest optical mode at Γ is 55 cm⁻¹, with 98% of its kinetic energy on Cs; and the lowest mode of the waves that double the cell, at L, is 31 cm⁻¹, moving the atoms mostly across the wavevector, with 43% of its kinetic energy on Cs, 33% on Cl and 24% on Sn. Under 40 cm⁻¹ the fit can be off by tens of cm⁻¹, and can hide a weak instability.", "At 600 K its phonons are strongly damped. Heat then also shifts their frequencies, which is left out, and can change the value by a third or more.", "A separate calculation of its harmonic spectrum, by frozen waves, found no imaginary mode at its own wavevectors."]}, "run_times": {"this_property": ["Drawing of randomly displaced supercells: 1 s on 4 vCPUs (Intel Xeon).", "r²SCAN+rVV10 single point, 40 runs: from 10 s (27 atoms, 4 k-points) to 21 s (36 atoms, 4 k-points) on 4 vCPUs (AMD EPYC), summing to 9.8 min.", "r²SCAN+rVV10 single point, 20 runs: from 7 s (27 atoms, 9 k-points) to 13 s (45 atoms, 2×2×2 k-mesh) on 16 vCPUs (AMD EPYC), summing to 3.1 min.", "r²SCAN DFPT permittivity and Born charges with their ground state (9 atoms, 4×4×4 k-mesh, further k-points of its own for the field's response): 20 s on 4 vCPUs (AMD EPYC).", "phono3py and FourPhonon, phonon Boltzmann transport with three-phonon scattering and randomly sampled four-phonon processes, after a fit of force constants to given forces (9 atoms, 1,331 three-phonon q-points): 81 s on 16 vCPUs (AMD EPYC).", "Together these used 1.9 vCPU-hours."]}}